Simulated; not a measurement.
{"material": "amorphous Ta₇₆La₂₄ oxide", "nominal_atomic_percent": {"La": 7.36, "O": 69.33, "Ta": 23.31}, "how_its_cells_were_made": "The learned potential PET-MAD-S 1.6 cooled 6 melts of about 100 atoms (starting temperature 3900 to 4500 K) at 86 to 99 K/ps, with its pressure corrected to DFT's, to 45% of their starting temperature, and then to 300 K in a few ps. VASP, in r²SCAN+rVV10 without spin, then relaxed each glass's atoms and volume at 0 K. Springs kept the hot anions from pairing. So fast a quench leaves more disorder than a real glass has, and the composition may really crystallise or unmix.", "cells": 6, "density": {"method": "The volume that VASP's r²SCAN+rVV10 gave after the learned potential's quench.", "known_error": "It was 4% from the measured density (root mean square) in 45 oxide glasses and dense films.", "g_per_cm3": 7.45}, "thermal_conductivity": {"method": "Calculated by the harmonic theory of Allen and Feldman, in r²SCAN+rVV10 without spin, by our plane-wave PAW DFT code. That relaxed each cell's atoms again at its volume, to 0.003 eV/Å, and found its force constants by perturbation theory, at 500 eV and Γ. They were interpolated to 4×4×4 wavevectors, with the long-ranged forces of the Born charges. A mode's diffusivity sums its couplings to the others by the heat flux, and we gave that sum's delta function a Gaussian's standard deviation of 1 to 1.1 meV, which is four spacings of the lower half of the modes. The modes have Bose–Einstein statistics, and the structure is frozen at every temperature. Anharmonicity, the long free paths of sound waves, any electrons' heat and a film's interfaces are left out.", "known_error": "It usually reads low, and it failed its check on films. For about 55 bulk oxide glasses at room temperature, it gave a median 0.8 of the measured value, and 0.65 to 1.1 for eight in ten. About a quarter of those were measured as diffusivities, which we multiplied by our own heat capacities. For 19 oxide and nitride films the median was 0.8 too, but that range was 0.5 to 1.6, and it predicted the changes between one laboratory's films no better than assuming none. In–Zn and In–Ga–Zn oxides read 0.45 to 0.75, and no oxide of Hf or Zr could be checked. Other temperatures are nearly unchecked, and the cold values can be much lower still, as Si₃N₄'s was at 100 K.", "numerical_tests": "In tests on three to fourteen oxide cells each, other k-points, a higher cutoff or HSE06 moved the value at 300 K by under 2%. Twice the atoms moved Al₂O₃'s by 2%, and SiO₂'s by −1 ± 8%. VASP's force constants, with our own sum, agreed within 3% in two cells.", "cautions": ["Some of these results are doubtful; see the notes after them."], "at_300_k_w_per_m_k": 0.674, "its_standard_error_over_the_cells": 0.02, "by_cell_at_300_k_w_per_m_k": {"1": 0.617, "2": 0.707, "3": 0.708, "4": 0.708, "5": 0.659, "6": 0.648}, "thermal_diffusivity_at_300_k_mm2_per_s": 0.305, "by_temperature_w_per_m_k": {"100 K": 0.362, "150 K": 0.48, "200 K": 0.566, "250 K": 0.628, "300 K": 0.674, "400 K": 0.734, "500 K": 0.768, "600 K": 0.789}, "notes_on_the_results": {"cautions": ["In cells 4 and 5, some interpolated modes away from Γ are imaginary, and are left out."]}}, "minimum_thermal_conductivity": {"method": "Cahill and Pohl's formula, for comparison, with the speeds of sound from Voigt's averages of VASP's r²SCAN+rVV10 elastic constants. For those a learned potential proposed how the ions follow a strain.", "known_error": "For about 75 oxides and nitrides, the value at 300 K was a median 1.0 times the measured one, and 0.7 to 1.6 for eight in ten. Such cells' Young's moduli average about a fifth under the measured ones, so the speeds are probably a tenth low.", "longitudinal_and_transverse_speeds_km_per_s": [3.99, 2.12], "at_300_k_w_per_m_k": 0.73, "at_high_temperature_w_per_m_k": 0.78}, "thermodynamics": {"method": "Our harmonic sums over the same r²SCAN+rVV10 modes of our DFT code, at constant volume.", "known_error": "They weren't checked against measurements. They leave out anharmonicity, expansion, the glass transition and the configurational entropy.", "heat_capacity_j_per_g_k": {"100 K": 0.134, "150 K": 0.193, "200 K": 0.237, "250 K": 0.271, "300 K": 0.296, "400 K": 0.329, "500 K": 0.349, "600 K": 0.361}, "vibrational_entropy_at_300_k_j_per_k_and_mole_of_atoms": 21.5, "zero_point_energy_mev_per_atom": 68.1}, "vibrations": {"method": "Our sums over the same harmonic r²SCAN+rVV10 modes and Allen–Feldman diffusivities of our DFT code, with the cells pooled. A participation ratio is 1 where all atoms share a mode's energy equally.", "known_error": "They weren't checked against measurements. In four cells of various glasses, VASP's wavenumbers agreed within about 5 cm⁻¹ (root mean square). So small a cell describes the lowest band poorly, and overstates a localised mode's participation ratio.", "columns": ["per cent of the modes", "their mean diffusivity in mm²/s", "per cent of the conductivity at 300 K", "their mean participation ratio at Γ", "per cent of the infrared intensity at Γ, by the Born charges of every cell"], "by_wavenumber_per_cm": {"0 to 50": [3.2, 0.627, 8.6, 0.22, 0.2], "50 to 100": [9.4, 0.436, 17.5, 0.25, 1.0], "100 to 150": [9.8, 0.349, 14.3, 0.3, 2.3], "150 to 200": [9.2, 0.283, 10.7, 0.36, 4.3], "200 to 250": [8.3, 0.244, 8.0, 0.37, 5.9], "250 to 300": [7.7, 0.282, 8.1, 0.37, 8.7], "300 to 350": [7.1, 0.288, 7.3, 0.36, 9.2], "350 to 400": [6.5, 0.268, 5.8, 0.33, 7.6], "400 to 450": [5.9, 0.234, 4.3, 0.28, 6.0], "450 to 500": [5.2, 0.21, 3.2, 0.21, 6.4], "500 to 550": [4.2, 0.205, 2.3, 0.19, 7.6], "550 to 600": [3.5, 0.23, 1.9, 0.18, 7.8], "600 to 650": [4.4, 0.248, 2.4, 0.2, 11.1], "650 to 700": [4.4, 0.234, 2.0, 0.21, 9.4], "700 to 750": [2.3, 0.249, 1.0, 0.18, 5.4], "750 to 800": [1.8, 0.334, 0.9, 0.19, 1.8], "800 to 850": [2.3, 0.266, 0.8, 0.2, 2.0], "850 to 900": [2.5, 0.209, 0.6, 0.16, 1.8], "900 to 950": [1.6, 0.101, 0.2, 0.1, 1.0], "950 to 1000": [0.7, 0.041, 0.0, 0.06, 0.4]}}, "dielectric_response": {"method": "Perturbation theory in r²SCAN+rVV10 by our DFT code, on a shifted 2×2×2 mesh, with the ions' part from the harmonic modes at Γ. One soft mode can dominate that part in a cell, so these are medians over every cell.", "known_error": "These weren't themselves checked against measurements. In 356 oxide cells both constants were a median 2% above those of a method in VASP, whose static constant erred by about 25% against measured oxides. That one was 1.6 to 1.8 times too high for five of nine films with much La or Zr, and only 0.4 to 0.6 of the four highest measured constants, those of Nb₂O₅, SrTa₂O₆, LaLuO₃ and a bismuth borate.", "electronic_dielectric_constant": 4.26, "static_dielectric_constant": 22.5, "mean_born_charges_e": {"La": 4.45, "O": -2.48, "Ta": 5.97}}, "run_times": ["r²SCAN+rVV10 relaxation, perturbation theory with a field and Allen–Feldman sums in our DFT code, 6 runs (98 to 104 atoms): 568 to 758 s each on 16 vCPUs (AMD EPYC)."]}